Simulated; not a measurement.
{"formula": "KMo3O9", "space_group": "C2/m", "property": "relaxed structure and ground state", "method": {"name": "RPBE", "program": "dft", "in_general": "The crystal is relaxed with density functional theory in a plane-wave PAW code, using RPBE, a GGA functional, with spin. DFT starts from a learned potential's guess (PET-MAD or PET-OMat) where that lies near the starting structure, and from the starting structure too where the guess goes far. A few collinear magnetic orders are tried wherever a moment survives, and the relaxation keeps the starting symmetry unless such an order lowers it. All this is at 0 K, for perfectly ordered crystals, without zero-point energy, spin–orbit coupling, a Hubbard U or long-range dispersion forces."}, "structure": {"cell": {"a": 23.205, "b": 7.677, "c": 6.378, "beta": 87.3}, "sites": [["K", "4i", 0.1853, 0, 0.9072], ["Mo", "4i", 0.3229, 0, 0.38], ["Mo", "8j", 0.0809, 0.2418, 0.4536], ["O", "4h", 0, 0.2574, 0.5], ["O", "4i", 0.0785, 0, 0.52], ["O", "4i", 0.2733, 0, 0.5886], ["O", "4i", 0.2861, 0, 0.1495], ["O", "4i", 0.4107, 0, 0.4883], ["O", "8j", 0.1487, 0.2611, 0.6249], ["O", "8j", 0.0985, 0.2339, 0.1922]], "relaxed_in": "RPBE", "starting_structure": "a measured one from the Crystallography Open Database", "before_relaxation": {"space_group": "C2/m", "cell": {"a": 14.299, "b": 7.737, "c": 6.394, "beta": 92.62}, "sites": [["K", "4i", 0.183, 0, 0.8351], ["Mo", "4i", 0.377, 0, 0.3594], ["Mo", "8j", 0.0601, 0.2396, 0.269], ["O", "4g", 0, 0.2415, 0], ["O", "4i", 0.0401, 0, 0.2951], ["O", "4i", 0.2739, 0, 0.4824], ["O", "4i", 0.3473, 0, 0.0967], ["O", "4i", 0.4615, 0, 0.6897], ["O", "8j", 0.0835, 0.2622, 0.5911], ["O", "8j", 0.1726, 0.2412, 0.2037]]}}, "values": {"volume_Å3_per_atom": 21.83, "density_g_per_cm3": 2.76, "formation_energy_eV_per_atom": -1.949, "band_gap_eV": 0.77, "least_direct_gap_eV": 0.77, "magnetic_order": "none"}, "measured": ["The calculation began from the structure of COD 7221173 (Zeitschrift für Naturforschung B 32, 365, 1977)."], "notes_on_the_results": {"notes": ["Relaxed KMo₃O₉: space group C2/m, 26 atoms in the primitive cell, 21.83 Å³ per atom, 2.76 g/cm³", "Neighbours: K has 6 O at 2.81 to 3.20 Å [1 more O at 3.58 Å]. Mo1 has 5 O (2 at 1.72 to 1.73, 2 at 1.95 and 1 at 2.18 Å, the nearest two 109° apart) [distorted MoO₅ square pyramid]. Mo2 has 5 O at 1.70 to 2.03 Å. O1 and O2 have 2 Mo at 1.89 to 1.90 Å (154 to 173° apart). O3 and O4 have 1 Mo at 1.72 to 1.73 Å and 1 K at 2.81 to 2.86 Å. O5 has 3 Mo (2 at 2.03 and 1 at 2.18 Å). O6 has 2 Mo at 1.95 and 1.96 Å (110° apart) and 1 K at 2.85 Å. O7 has 1 Mo at 1.70 Å and 1 K at 3.20 Å. The shortest Mo–Mo distance is 3.20 Å.", "DFT ends in this structure from a learned potential's guess, which lay near the starting structure.", "Formation energy: −1.949 eV per atom, from bcc K (space group Im-3m), bcc Mo (space group Im-3m) and O₂ molecules.", "Magnetism: no moments. No lower state came from starting with parallel or opposed spins.", "Band gap (RPBE): 0.77 eV, direct, at the zone-boundary point k = (0.5, 0.5, 0.5). Here k is in the reciprocal axes of the conventional cell."]}, "run_times": {"this_calculation": ["The learned potential PET-MAD, first guess at the structure, which DFT may not use (26 atoms): 11 s on 4 vCPUs (Intel Xeon).", "RPBE single point, 3 runs (26 atoms): from 7 s (25 k-points, light settings) to 21 s (25 k-points, spin-polarised, light settings) on 4 vCPUs (AMD EPYC), summing to 46 s.", "RPBE single point, 2 runs (26 atoms): 9 s (75 k-points) and 15 s (96 k-points) on 16 vCPUs.", "RPBE relaxation, 2 runs (26 atoms): 16 s (36 k-points, 5 steps) and 46 s (30 k-points, 31 steps) on 16 vCPUs.", "RPBE single point with band energies, 2 runs (26 atoms, 48 k-points): 8 s (bands at 25 k-points) and 64 s (bands at 86 k-points) on 16 vCPUs.", "Together these used 46 vCPU-minutes."]}}